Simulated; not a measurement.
{"material": "amorphous Si₀.₈Sr₀.₂O₁.₈ on SiGe", "family": "amorphous insulators on silicon, germanium and other cubic channels", "design": {"channel": "SiGe", "host": "Si", "guest": "Sr", "share": 0.2, "nitrogen": 0}, "what": "one cell of amorphous Si₀.₈Sr₀.₂O₁.₈", "formula": "Sr8O72Si32", "method": "Quenched from the melt with the learned potential PET-MAD, which also gave the vibrations, and relaxed with its cell in r²SCAN (our DFT code). The gap with vibrations is from one snapshot, so its difference from the gap at rest is noisy. A gap is at Γ. It passes over one filled level for every 20 anions, and up to as many empty ones that are spread over fewer than ten atoms. The optical permittivity is from r²SCAN in VASP.", "check_against_measurements": {"summary": "This method failed its check, against internal photoemission from one group on 12 channels and photoemission from seven groups on silicon. Between channels, a change in the insulator's conduction edge over the channel's valence edge was 0.68 eV off (root mean square), where 0.5 was allowed and predicting no change gives 0.70. A change of insulator was 0.69 eV off for electrons, against 0.64, and 0.87 for holes, against 0.92. Without silica, both were about twice as far off as predicting no change. Against internal photoemission, the conduction edges of insulators other than silica lay 0.5 eV too low on silicon, on average, and 0.5 eV too high on germanium. Barriers for holes were 0.7 eV too high on average, and Al₂O₃'s and HfO₂'s on silicon 0.9 to 2.3 eV too high. Nine of the alloy channels weren't compared, SiGe among them. The channel's gap, which the barrier for electrons subtracts, is unchecked, as are the density, the permittivity and the bonds.", "properties": {}}, "caveats": ["By our own rule, a cell is partly crystallised if its cations' strongest Bragg peak is over half a perfect crystal's. Glassy ones have 0.15 to 0.4 of it, and some lie between.", "The hybrid's gaps of these glasses can miss those of real films by about 2 eV either way. Silica's is 9.9 eV against a measured 8.9 (Afanas'ev and Stesmans, 2000)."], "quench_ps": 13.8, "partly_crystallised": false, "density_g_cm3": 2.661, "optical_permittivity_zz": 2.286, "gap_ev": {"r2scan": 4.684, "hse06": 5.732, "dielectric_dependent_pbe0": 8.297, "dielectric_dependent_pbe0_with_vibrations": 8.241}, "cations": {"Si": {"anions_around": 4.0, "median_bond_angstrom": 1.625}, "Sr": {"anions_around": 6.125, "median_bond_angstrom": 2.587}}, "largest_force_left_ev_angstrom": 0.049, "structure_from_learned_potential": {"lattice_angstrom": [[11.943, 0.0, 0.0], [0.0, 11.943, 0.0], [0.0, 0.0, 11.943]], "sites_fractional": [["Si", 0.2726, 0.1683, 0.3971], ["O", 0.5913, 0.9182, 0.4125], ["Sr", 0.4291, 0.8048, 0.3707], ["O", 0.8921, 0.873, 0.5443], ["Sr", 0.9822, 0.5341, 0.0197], ["Si", 0.2758, 0.9734, 0.7036], ["Si", 0.4467, 0.4934, 0.5003], ["O", 0.9132, 0.0281, 0.6847], ["O", 0.7294, 0.4935, 0.5255], ["O", 0.9506, 0.0482, 0.9071], ["O", 0.9341, 0.4417, 0.4647], ["Si", 0.667, 0.2525, 0.3144], ["Sr", 0.2591, 0.2775, 0.0668], ["O", 0.648, 0.3847, 0.9807], ["O", 0.173, 0.5789, 0.0682], ["O", 0.74, 0.0374, 0.536], ["O", 0.2686, 0.7256, 0.4712], ["Sr", 0.1039, 0.1527, 0.6232], ["O", 0.1377, 0.155, 0.4001], ["Si", 0.3342, 0.2096, 0.8154], ["O", 0.0275, 0.2507, 0.7682], ["O", 0.4226, 0.4589, 0.3717], ["Si", 0.0835, 0.9187, 0.2099], ["Si", 0.621, 0.619, 0.2203], ["O", 0.3338, 0.5311, 0.5635], ["O", 0.8212, 0.6625, 0.9661], ["O", 0.5017, 0.3922, 0.5708], ["O", 0.1154, 0.1268, 0.0272], ["O", 0.5382, 0.2833, 0.3377], ["O", 0.993, 0.5932, 0.3172], ["Si", 0.012, 0.1121, 0.356], ["Si", 0.4257, 0.347, 0.291], ["O", 0.3148, 0.8836, 0.7996], ["O", 0.664, 0.58, 0.8505], ["O", 0.7321, 0.7147, 0.5185], ["Si", 0.7479, 0.6884, 0.8492], ["Si", 0.868, 0.0079, 0.5549], ["O", 0.8731, 0.7755, 0.3509], ["Sr", 0.9381, 0.23, 0.0777], ["O", 0.2799, 0.5665, 0.8614], ["O", 0.642, 0.4973, 0.1646], ["O", 0.9495, 0.6625, 0.5217], ["Si", 0.7017, 0.9121, 0.9404], ["Si", 0.6328, 0.0373, 0.4463], ["O", 0.9075, 0.7016, 0.1476], ["O", 0.0745, 0.7889, 0.2478], ["Si", 0.7089, 0.3977, 0.1048], ["Si", 0.2323, 0.619, 0.5363], ["Si", 0.8014, 0.7424, 0.0745], ["Sr", 0.4936, 0.7923, 0.0554], ["O", 0.3105, 0.276, 0.3281], ["Si", 0.3333, 0.9891, 0.1483], ["O", 0.3753, 0.9784, 0.6087], ["O", 0.4993, 0.6686, 0.2243], ["Si", 0.2148, 0.6396, 0.9615], ["Si", 0.8113, 0.39, 0.4922], ["Si", 0.1002, 0.3356, 0.8377], ["O", 0.8401, 0.4093, 0.0894], ["Si", 0.6691, 0.6031, 0.4723], ["O", 0.6867, 0.7118, 0.1385], ["O", 0.3543, 0.119, 0.1592], ["O", 0.5395, 0.4146, 0.791], ["O", 0.7972, 0.8713, 0.0339], ["O", 0.0148, 0.9425, 0.0942], ["O", 0.2342, 0.3006, 0.8358], ["O", 0.2806, 0.7587, 0.9767], ["O", 0.2114, 0.9497, 0.1953], ["O", 0.4247, 0.3544, 0.1599], ["O", 0.66, 0.7898, 0.8888], ["O", 0.1038, 0.6604, 0.869], ["O", 0.8299, 0.3062, 0.5986], ["O", 0.7556, 0.3257, 0.387], ["O", 0.334, 0.9604, 0.0093], ["O", 0.5317, 0.1065, 0.5136], ["Si", 0.5208, 0.3278, 0.6877], ["O", 0.8341, 0.7188, 0.7553], ["O", 0.6352, 0.2545, 0.6802], ["Sr", 0.0197, 0.8003, 0.715], ["Sr", 0.5289, 0.1601, 0.0663], ["O", 0.1012, 0.4588, 0.7687], ["O", 0.687, 0.6082, 0.3388], ["O", 0.9501, 0.088, 0.4804], ["O", 0.3474, 0.0507, 0.3925], ["O", 0.6017, 0.974, 0.9995], ["O", 0.8087, 0.1856, 0.7952], ["O", 0.761, 0.9772, 0.8372], ["O", 0.0649, 0.3571, 0.9667], ["O", 0.5362, 0.5998, 0.5007], ["O", 0.0266, 0.9857, 0.3113], ["O", 0.4246, 0.9053, 0.1968], ["Si", 0.0035, 0.5567, 0.4485], ["Si", 0.17, 0.5728, 0.779], ["O", 0.7623, 0.3959, 0.7923], ["O", 0.3968, 0.1973, 0.9302], ["O", 0.1327, 0.9225, 0.9131], ["O", 0.9587, 0.1953, 0.2709], ["Si", 0.2637, 0.8849, 0.9248], ["O", 0.1313, 0.5413, 0.4825], ["Si", 0.4014, 0.0766, 0.5197], ["Si", 0.0598, 0.0147, 0.986], ["Si", 0.653, 0.446, 0.8575], ["Si", 0.8602, 0.0624, 0.8068], ["O", 0.6785, 0.1206, 0.3436], ["O", 0.178, 0.6447, 0.6648], ["O", 0.4165, 0.2487, 0.7145], ["O", 0.3095, 0.1824, 0.5322], ["Si", 0.7627, 0.2845, 0.7148], ["O", 0.2709, 0.0982, 0.7633], ["O", 0.6881, 0.2772, 0.1773], ["Si", 0.9643, 0.7162, 0.2695], ["Si", 0.8554, 0.7565, 0.4842], ["O", 0.1536, 0.9517, 0.6562]]}, "structure_after_r2scan": {"lattice_angstrom": [[11.943, -0.088, -0.033], [-0.088, 11.989, 0.307], [-0.033, 0.307, 12.001]], "sites_fractional": [["Si", 0.2688, 0.1696, 0.3979], ["O", 0.585, 0.9218, 0.4161], ["Sr", 0.4357, 0.7938, 0.3749], ["O", 0.8868, 0.8728, 0.5385], ["Sr", 0.9837, 0.5313, 0.0221], ["Si", 0.2715, 0.9784, 0.7115], ["Si", 0.4429, 0.4926, 0.4966], ["O", 0.9092, 0.0252, 0.6804], ["O", 0.7248, 0.4893, 0.5293], ["O", 0.9523, 0.0419, 0.8993], ["O", 0.928, 0.446, 0.4655], ["Si", 0.6588, 0.2593, 0.3151], ["Sr", 0.2704, 0.2769, 0.0629], ["O", 0.6462, 0.3832, 0.9774], ["O", 0.1726, 0.5729, 0.0736], ["O", 0.7347, 0.0361, 0.5367], ["O", 0.2671, 0.723, 0.4664], ["Sr", 0.098, 0.1559, 0.6236], ["O", 0.1342, 0.1556, 0.4024], ["Si", 0.3337, 0.2094, 0.8173], ["O", 0.0328, 0.2564, 0.7658], ["O", 0.4084, 0.4592, 0.3728], ["Si", 0.0832, 0.9293, 0.2133], ["Si", 0.6275, 0.6143, 0.2181], ["O", 0.3354, 0.5299, 0.5653], ["O", 0.8184, 0.6556, 0.971], ["O", 0.5034, 0.3921, 0.5665], ["O", 0.119, 0.1301, 0.0121], ["O", 0.5324, 0.2947, 0.3381], ["O", 0.0023, 0.5996, 0.3241], ["Si", 0.0106, 0.1115, 0.3552], ["Si", 0.4187, 0.3554, 0.2884], ["O", 0.3103, 0.8869, 0.8088], ["O", 0.6701, 0.5763, 0.8425], ["O", 0.7308, 0.7111, 0.5075], ["Si", 0.7496, 0.6867, 0.8512], ["Si", 0.8626, 0.006, 0.5524], ["O", 0.8772, 0.7764, 0.3456], ["Sr", 0.9436, 0.2283, 0.07], ["O", 0.2868, 0.5694, 0.8712], ["O", 0.6496, 0.5014, 0.1538], ["O", 0.9479, 0.6639, 0.5232], ["Si", 0.7025, 0.9039, 0.9368], ["Si", 0.6262, 0.0395, 0.449], ["O", 0.914, 0.699, 0.1473], ["O", 0.0778, 0.7965, 0.2442], ["Si", 0.7082, 0.3975, 0.0997], ["Si", 0.2336, 0.6181, 0.5407], ["Si", 0.8066, 0.7381, 0.0734], ["Sr", 0.491, 0.7907, 0.0633], ["O", 0.3062, 0.2741, 0.3191], ["Si", 0.3365, 0.9898, 0.1509], ["O", 0.3707, 0.983, 0.6181], ["O", 0.5061, 0.6616, 0.2276], ["Si", 0.2176, 0.6367, 0.9675], ["Si", 0.8055, 0.3903, 0.4909], ["Si", 0.1049, 0.3374, 0.8373], ["O", 0.8397, 0.4024, 0.0838], ["Si", 0.6691, 0.5981, 0.4672], ["O", 0.6928, 0.7152, 0.1423], ["O", 0.3725, 0.1169, 0.1547], ["O", 0.5401, 0.4152, 0.7849], ["O", 0.8055, 0.8655, 0.0236], ["O", 0.0104, 0.9581, 0.1003], ["O", 0.2378, 0.2998, 0.8434], ["O", 0.2807, 0.7564, 0.9853], ["O", 0.2098, 0.9683, 0.1977], ["O", 0.4177, 0.3755, 0.1587], ["O", 0.6599, 0.783, 0.8895], ["O", 0.1099, 0.658, 0.87], ["O", 0.8234, 0.3017, 0.5967], ["O", 0.7504, 0.3309, 0.3851], ["O", 0.3336, 0.9591, 0.0145], ["O", 0.5281, 0.1064, 0.5155], ["Si", 0.5187, 0.3285, 0.6868], ["O", 0.838, 0.7243, 0.7605], ["O", 0.6294, 0.2514, 0.6865], ["Sr", 0.0219, 0.7964, 0.7104], ["Sr", 0.5423, 0.1468, 0.0576], ["O", 0.1139, 0.462, 0.7671], ["O", 0.6944, 0.5938, 0.3358], ["O", 0.9447, 0.0886, 0.477], ["O", 0.3421, 0.0531, 0.3966], ["O", 0.6056, 0.9623, 0.9996], ["O", 0.8107, 0.1813, 0.7928], ["O", 0.7564, 0.9751, 0.8323], ["O", 0.0664, 0.36, 0.9631], ["O", 0.5348, 0.5986, 0.4888], ["O", 0.0278, 0.9854, 0.3179], ["O", 0.4189, 0.8978, 0.2023], ["Si", 0.0026, 0.5596, 0.4556], ["Si", 0.1803, 0.5758, 0.784], ["O", 0.7609, 0.3901, 0.7895], ["O", 0.405, 0.1936, 0.9273], ["O", 0.1305, 0.918, 0.926], ["O", 0.9602, 0.1935, 0.2641], ["Si", 0.2617, 0.8841, 0.934], ["O", 0.1271, 0.5402, 0.5], ["Si", 0.3972, 0.0776, 0.5217], ["Si", 0.06, 0.017, 0.9836], ["Si", 0.654, 0.4432, 0.8516], ["Si", 0.8595, 0.0574, 0.8019], ["O", 0.6689, 0.1271, 0.3456], ["O", 0.1914, 0.6506, 0.6688], ["O", 0.4094, 0.2544, 0.7122], ["O", 0.3084, 0.1846, 0.5301], ["Si", 0.7589, 0.2812, 0.7147], ["O", 0.267, 0.1009, 0.7679], ["O", 0.6793, 0.2807, 0.1783], ["Si", 0.9697, 0.7193, 0.2681], ["Si", 0.8553, 0.7573, 0.4786], ["O", 0.1495, 0.9566, 0.663]]}, "run_times": ["r²SCAN and HSE06 on the channel's crystal in our DFT code (8 atoms): 40 s on 16 vCPUs (AMD EPYC).", "melt, quench and vibrations of the glass with PET-MAD, 6 runs (112 atoms): 2,653 to 2,902 s each on 4 vCPUs (AMD EPYC).", "r²SCAN relaxation of the glass in our DFT code, 6 runs (112 atoms): 242 to 534 s each on 16 vCPUs (AMD EPYC, Intel Xeon).", "levels of the glass in our DFT code, once with HSE06 and twice with dielectric-dependent PBE0, 6 runs (112 atoms): 227 to 497 s each on 16 vCPUs (AMD EPYC, Intel Xeon).", "melt and quench of the insulator on the channel with PET-MAD, 10 runs (230 atoms): 450 to 1,558 s each on 16 vCPUs (AMD EPYC, Intel Xeon).", "r²SCAN relaxation of the stack in our DFT code, 10 runs (230 atoms): 196 to 459 s each on 16 vCPUs (AMD EPYC, Intel Xeon)."]}